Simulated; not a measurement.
{"formula": "Ca2Nb2O7", "space_group": "C2/m", "property": "Seebeck coefficient against doping and temperature", "of": {"carriers": "electrons"}, "method": {"name": "Boltzmann equation at a constant relaxation time, on r²SCAN's bands with spin–orbit coupling", "program": "The DFT code and BoltzTraP2 26.3.1", "known_error": "In our only tests with gaps over 1 eV in r²SCAN, on three oxides and TiCoSb, whose gaps reach 2.2 eV, it fell short of all 14 measured coefficients, typically by a third."}, "notes": ["BoltzTraP2 interpolated the bands from 277 k-points that symmetry leaves distinct, and misses further points near the edges by about 2 meV.", "Each mass is that of one parabolic band with as many electrons and the same conductivity or Seebeck coefficient.", "While one sign of carrier conducts, the coefficient depends on how the relaxation time changes with energy, and not on its length. The second set of values has scattering in proportion to the density of states, which in doped crystals missed measurements by more, nearly always falling short, and sometimes had the wrong sign.", "Doping only moves the Fermi level in the static crystal's bands, which is crude at 10²¹ per cm³. Phonon drag and polarons are left out, and whether the crystal can be so doped or so heated isn't calculated.", "The remaining notes are on the crystal's structure and ground state.", "In a wide-gap oxide of Ti, V, Nb, Ta, Mo or W, the gap in r²SCAN is typically 0 to 15% below the measured edge of absorption, by our tests."], "caution": "Some of these results are doubtful; see the notes after them.", "values": {"net_doping_per_cm3": [1e+18, 1e+19, 1e+20, 1e+21], "seebeck_coefficient_microvolt_per_K": {"300 K": [-739, -541, -342, -144], "600 K": [-782, -583, -385, -183], "900 K": [-808, -610, -411, -211]}, "seebeck_coefficient_with_scattering_by_density_of_states_microvolt_per_K": {"300 K": [-709, -511, -314, -127], "600 K": [-768, -570, -371, -172], "900 K": [-800, -602, -403, -204]}, "seebeck_coefficient_by_axis_microvolt_per_K": {"best conducting": {"300 K": [-742, -543, -345, -146], "600 K": [-779, -580, -382, -179], "900 K": [-802, -603, -405, -203]}, "second": {"300 K": [-706, -508, -309, -115], "600 K": [-800, -602, -405, -217], "900 K": [-858, -659, -461, -268]}, "third": {"300 K": [-737, -539, -342, -156], "600 K": [-818, -620, -422, -227], "900 K": [-848, -649, -451, -253]}}, "conductivity_over_relaxation_time_1e18_per_ohm_m_s": {"300 K": [0.0073, 0.072, 0.72, 6.4], "600 K": [0.0046, 0.046, 0.46, 4.1], "900 K": [0.0032, 0.032, 0.32, 2.9]}, "conductivity_over_relaxation_time_by_axis_1e18_per_ohm_m_s": {"best conducting": {"300 K": [0.02, 0.2, 1.9, 18], "600 K": [0.013, 0.12, 1.2, 11], "900 K": [0.0085, 0.085, 0.85, 7.7]}, "second": {"300 K": [0.0015, 0.015, 0.14, 1.1], "600 K": [0.00085, 0.0085, 0.084, 0.75], "900 K": [0.0007, 0.007, 0.07, 0.67]}, "third": {"300 K": [0.00074, 0.0074, 0.073, 0.62], "600 K": [0.00055, 0.0055, 0.055, 0.52], "900 K": [0.00046, 0.0046, 0.046, 0.44]}}, "fermi_level_above_the_conduction_band_bottom_eV": {"300 K": [-0.17, -0.11, -0.05, 0.02], "600 K": [-0.39, -0.27, -0.15, -0.02], "900 K": [-0.63, -0.45, -0.27, -0.08]}, "conductivity_mass_in_electron_masses": {"300 K": [3.9, 3.9, 3.9, 4.4], "600 K": [6.1, 6.1, 6.1, 6.8], "900 K": [8.7, 8.7, 8.8, 9.6]}, "seebeck_mass_in_electron_masses": {"300 K": [6.7, 6.7, 6.6, 5.8], "600 K": [4.7, 4.7, 4.6, 4.1], "900 K": [3.8, 3.8, 3.8, 3.5]}, "highest_power_factor_over_relaxation_time_1e10_W_per_m_K2_s": {"300 K": 14, "600 K": 14, "900 K": 13}, "doping_at_that_power_factor_per_cm3": {"300 K": 6e+20, "600 K": 9e+20, "900 K": 1e+21}, "seebeck_coefficient_at_that_power_factor_microvolt_per_K": {"300 K": -187, "600 K": -197, "900 K": -211}, "gap_of_these_bands_eV": 4.59}, "structure": {"cell": {"a": 6.793, "b": 9.64, "c": 5.471, "beta": 101.02}, "sites": [["Ca", "4g", 0, 0.312, 0], ["Nb", "4i", 0.2532, 0, 0.3938], ["O", "2c", 0, 0, 0.5], ["O", "4i", 0.4321, 0, 0.7093], ["O", "8j", 0.2298, 0.1592, 0.2078]], "relaxed_in": "r²SCAN", "starting_structure": "a calculated one from the Alexandria database"}, "ground_state": {"method": "r²SCAN", "program": "dft", "energy_above_hull_meV_per_atom": 30, "magnetic_order": "none"}, "notes_on_the_results": {"notes": ["The bands have a gap of 4.59 eV, against a gap of 4.60 eV without spin–orbit coupling.", "Within 0.3 eV of their bottom, the conduction bands have minima at the zone-boundary point k = (0.5, 0.5, −0.5) (one valley) and at a point near k = (0.42, 0, −0.17) (2 valleys, 0.18 eV higher). Here k is in the reciprocal axes of the conventional cell. Valleys with a barrier of under 15 meV between them count as one.", "The values without an axis are for grains of all orientations side by side. In so low a symmetry the axes are the conductivity's principal ones, which are found anew at each doping and temperature. It can conduct under 5% as well along the third as it does at best, so the coefficient there is of little use.", "The highest power factor is sought among the dopings of 10¹⁷ to 10²¹ per cm³ that give the coefficient the carriers' own sign, and leave the Fermi level within 0.5 eV of the gap. At 900 K it is still rising at one of those limits.", "The remaining notes are on the crystal's structure and ground state.", "The crystal lies 30 meV per atom above another structure of this formula, in space group Pna2_1."]}, "run_times": {"this_property": ["r²SCAN+SOC single point with band energies, 2 runs (11 atoms, 60 k-points): 16 s (bands at 74 k-points) and 40 s (bands at 243 k-points) on 16 vCPUs (AMD EPYC).", "BoltzTraP2, band interpolation and Boltzmann transport (11 atoms, 12 bands, 277 irreducible k-points): 8 s on 4 vCPUs (AMD EPYC).", "BoltzTraP2, band interpolation and search for valleys (11 atoms, 12 bands, 277 irreducible k-points): 3 s on 4 vCPUs (AMD EPYC).", "Together these used 16 vCPU-minutes."]}}